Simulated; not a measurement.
{"formula": "Sr3Au4Sn4", "space_group": "Immm", "property": "relaxed structure and formation energy", "method": {"name": "r²SCAN", "program": "dft", "known_error": "On alloys and other crystals with few anions or none in our tests, it missed measured formation enthalpies by 0.05 eV per atom and volumes by 1.5% on average. Its competing phases and elements may have used any of our builds. Put on one zero, their energies agreed within 0.13 meV per atom in nine of ten, but about one magnetic run in fifty ended in another state."}, "notes": ["A learned potential took the relaxation's first steps, and DFT finished it. No distortion of lower symmetry was looked for, except any that an order of spins or orbitals brings, so the crystal may be unstable against one.", "The values with spin–orbit coupling rest on a further run, with no atom moved. All the others leave it out.", "The hull is built from a list of measured and predicted phases of these elements, in the same method. Most of those were relaxed by a learned potential and then loosely by DFT, which in a few left the potential's cell as it was.", "In our tests the cohesive energies of 22 transition metals missed by 0.4 eV per atom on average, and a compound carries its elements' errors in proportion.", "The states at the Fermi level are averaged over about 0.1 eV.", "A label such as Sr1 counts that element's sites, in the structure's order.", "The formation energy is relative to fcc Sr (ferromagnetic in r²SCAN, unlike the real metal; the moments lower that metal by about 8 meV per Sr atom), fcc Au and grey Sn.", "Our list of phases has no other structure of this formula, so none was compared.", "r²SCAN puts grey tin, the reference for Sn, about 0.1 eV per atom too far below white tin, the metal (against the real difference in Mehl et al., arXiv:2010.07168). So a metal's formation energy can be about 0.1 eV too high for each Sn atom, as our fit to measured intermetallics also finds, with a wide scatter. That changes its energy above the hull only where elemental Sn is a competing phase."], "values": {"formation_energy_eV_per_atom": -0.664, "energy_above_hull_meV_per_atom": 46, "cohesive_energy_eV_per_atom": 3.58, "band_gap_eV": 0.0, "states_at_fermi_level_per_eV_per_atom": 0.4, "unenhanced_sommerfeld_coefficient_mJ_per_K2_per_mol_of_atoms": 0.93, "density_g_per_cm3": 8.59, "volume_Å3_per_atom": 26.81, "magnetic_order": "none", "formation_energy_with_spin_orbit_eV_per_atom": -0.674, "band_gap_with_spin_orbit_eV": 0.0, "states_at_fermi_level_with_spin_orbit_per_eV_per_atom": 0.4, "dimensions_of_bonding": 3, "is_polar": false, "nearest_neighbours_Å": {"Au–Sn": 2.71, "Sr–Au": 3.46, "Sr–Sn": 3.49}, "neighbours": {"Sr1": "4 Sn at 3.49 Å and 8 Au at 3.50 Å", "Sr2": "6 Au (4 at 3.46 and 2 at 3.53 Å) and 8 Sn (4 at 3.52, 2 at 3.65 and 2 at 3.89 Å)", "Au1": "2 Sn at 2.71 Å, 1 Au at 2.77 Å and 6 Sr (4 at 3.50 and 2 at 3.53 Å)", "Au2": "5 Sn (1 at 2.71, 2 at 2.84 and 2 at 2.87 Å) and 4 Sr at 3.46 Å", "Sn1": "4 Au (2 at 2.84 and 2 at 2.87 Å), 4 Sn at 3.22 Å and 4 Sr (2 at 3.65 and 2 at 3.89 Å)", "Sn2": "3 Au at 2.71 Å and 6 Sr (2 at 3.49 and 4 at 3.52 Å)"}, "lowest_mixture_of_other_formulas": [{"formula": "SrAuSn", "space_group": "Pnma", "share_of_atoms": 0.545, "formation_energy_eV_per_atom": -0.815, "structure_is_from": "the Materials Project"}, {"formula": "SrAu2Sn2", "space_group": "P4/nmm", "share_of_atoms": 0.455, "formation_energy_eV_per_atom": -0.585, "structure_is_from": "the Materials Project"}], "energy_above_that_mixture_meV_per_atom": 46}, "structure": {"cell": {"a": 4.366, "b": 4.711, "c": 28.678}, "sites": [["Sr", "2a", 0, 0, 0], ["Sr", "4j", 0.5, 0, 0.355], ["Au", "4i", 0, 0, 0.4518], ["Au", "4j", 0.5, 0, 0.1895], ["Sn", "4i", 0, 0, 0.2531], ["Sn", "4j", 0.5, 0, 0.095]], "relaxed_in": "r²SCAN", "before_relaxation": {"source": "a calculated one from the Alexandria database", "space_group": "Immm", "cell": {"a": 4.321, "b": 4.765, "c": 29.24}, "sites": [["Sr", "2a", 0, 0, 0], ["Sr", "4j", 0.5, 0, 0.3552], ["Au", "4i", 0, 0, 0.4521], ["Au", "4j", 0.5, 0, 0.188], ["Sn", "4i", 0, 0, 0.2542], ["Sn", "4j", 0.5, 0, 0.0945]]}}, "notes_on_the_results": {"notes": ["The relaxed crystal is itself among the listed phases, one from Alexandria.", "No lower state came from starting with parallel spins."]}, "run_times": {"relaxation_and_ground_state": ["The learned potential PET-MAD, first guess at the structure, which DFT may not use (11 atoms): 12 s on 4 vCPUs (AMD EPYC).", "r²SCAN single point, 5 runs (11 atoms): from 12 s (120 k-points, light settings) to 28 s (288 k-points) on 4 vCPUs (AMD EPYC), summing to 99 s.", "r²SCAN relaxation, 2 runs (11 atoms): 12 s (288 k-points, 4 steps) and 15 s (144 k-points, 5 steps) on 16 vCPUs (AMD EPYC).", "r²SCAN single point with band energies (11 atoms, 144 k-points, bands at 156 k-points): 16 s on 16 vCPUs (AMD EPYC).", "r²SCAN single point with density of states (11 atoms, 81 k-points, 648-point k-mesh for the density of states): 16 s on 16 vCPUs (AMD EPYC).", "r²SCAN+SOC single point with density of states (11 atoms, 81 k-points, 648-point k-mesh for the density of states): 42 s on 16 vCPUs (AMD EPYC).", "Together these used 34 vCPU-minutes."]}}